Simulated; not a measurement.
{"series": "Responses to fields and strains: GaN with 4 X on cation sites and 4 Zr on cation sites, in a cell of 48 formula units, as a film at +2% strain", "what_changes": "the element X", "about": "These values are gathered from the members' own records, and the series may have further members that aren't given here. A pair of members is compared in the methods that have both. The methods disagree on it if two put it in opposite orders, each by more than any stated margin, and it's otherwise too close to tell if one is within that margin. Signs are counted likewise. A percentage is null where the mean size is within the margin. Agreement between methods doesn't show that they're right.", "quantities": [{"quantity": "the wurtzite phase's static permittivity along c", "methods_and_checks": ["DFT, for one domain at 0 K, from structures that the learned potential PET-MAD proposed. Each functional has its own relaxations. Against measurements, the static permittivity of stress-free cells in r²SCAN+rVV10 had errors of +0 to +1% (2 values) in GaN."], "members": [{"member": "Mg", "r²SCAN+rVV10": 12.95, "r²SCAN": 13.02, "PBEsol": 13.89, "LDA": 13.38}, {"member": "Ca", "r²SCAN+rVV10": 13.19, "r²SCAN": 13.28, "PBEsol": 14.12, "LDA": 13.62}, {"member": "Zn", "r²SCAN+rVV10": 13.71, "r²SCAN": 13.85, "PBEsol": 14.77, "LDA": 14.17}], "agreement": {"margin": 0.05, "all methods": {"on_each_member's_sign": {"agree": 3, "disagree": 0}, "on_each_pair's_order": {"agree": 3, "disagree": 0}}, "r²SCAN against r²SCAN+rVV10": {"on_each_member's_sign": {"agree": 3, "disagree": 0}, "on_each_pair's_order": {"agree": 3, "disagree": 0}, "mean_difference": 0.1, "mean_absolute_difference_as_percent_of_the_mean_size": 0.8, "mean_absolute_difference_in_changes_between_members_as_percent_of_their_mean_size": 9.2}, "PBEsol against r²SCAN+rVV10": {"on_each_member's_sign": {"agree": 3, "disagree": 0}, "on_each_pair's_order": {"agree": 3, "disagree": 0}, "mean_difference": 0.977, "mean_absolute_difference_as_percent_of_the_mean_size": 7.4, "mean_absolute_difference_in_changes_between_members_as_percent_of_their_mean_size": 17.1}, "LDA against r²SCAN+rVV10": {"on_each_member's_sign": {"agree": 3, "disagree": 0}, "on_each_pair's_order": {"agree": 3, "disagree": 0}, "mean_difference": 0.44, "mean_absolute_difference_as_percent_of_the_mean_size": 3.3, "mean_absolute_difference_in_changes_between_members_as_percent_of_their_mean_size": 3.9}}}, {"quantity": "the wurtzite phase's e33, in C/m²", "methods_and_checks": ["DFT, for one domain at 0 K, from structures that the learned potential PET-MAD proposed. Each functional has its own relaxations. This quantity wasn't checked against measurements in GaN."], "members": [{"member": "Mg", "r²SCAN+rVV10": 1.59, "r²SCAN": 1.51, "PBEsol": 1.58, "LDA": 1.65}, {"member": "Ca", "r²SCAN+rVV10": 1.52, "r²SCAN": 1.45, "PBEsol": 1.52, "LDA": 1.6}, {"member": "Zn", "r²SCAN+rVV10": 1.5, "r²SCAN": 1.42, "PBEsol": 1.5, "LDA": 1.57}], "agreement": {"margin": 0.015, "all methods": {"on_each_member's_sign": {"agree": 3, "disagree": 0}, "on_each_pair's_order": {"agree": 3, "disagree": 0}}, "r²SCAN against r²SCAN+rVV10": {"on_each_member's_sign": {"agree": 3, "disagree": 0}, "on_each_pair's_order": {"agree": 3, "disagree": 0}, "mean_difference": -0.0767, "mean_absolute_difference_as_percent_of_the_mean_size": 5.0, "mean_absolute_difference_in_changes_between_members_as_percent_of_their_mean_size": 11.1}, "PBEsol against r²SCAN+rVV10": {"on_each_member's_sign": {"agree": 3, "disagree": 0}, "on_each_pair's_order": {"agree": 3, "disagree": 0}, "mean_difference": -0.00333, "mean_absolute_difference_as_percent_of_the_mean_size": 0.2, "mean_absolute_difference_in_changes_between_members_as_percent_of_their_mean_size": 11.1}, "LDA against r²SCAN+rVV10": {"on_each_member's_sign": {"agree": 3, "disagree": 0}, "on_each_pair's_order": {"agree": 3, "disagree": 0}, "mean_difference": 0.07, "mean_absolute_difference_as_percent_of_the_mean_size": 4.6, "mean_absolute_difference_in_changes_between_members_as_percent_of_their_mean_size": 22.2}}}, {"quantity": "the wurtzite phase's d33 with its plane clamped, in pm/V", "methods_and_checks": ["DFT, for one domain at 0 K, from structures that the learned potential PET-MAD proposed. Each functional has its own relaxations. This quantity wasn't checked against measurements in GaN."], "members": [{"member": "Mg", "r²SCAN+rVV10": 5.57, "r²SCAN": 5.35, "PBEsol": 5.88, "LDA": 5.76}, {"member": "Ca", "r²SCAN+rVV10": 5.77, "r²SCAN": 5.53, "PBEsol": 6.14, "LDA": 6.11}, {"member": "Zn", "r²SCAN+rVV10": 5.01, "r²SCAN": 4.8, "PBEsol": 5.32, "LDA": 5.2}], "agreement": {"margin": 0.05, "all methods": {"on_each_member's_sign": {"agree": 3, "disagree": 0}, "on_each_pair's_order": {"agree": 3, "disagree": 0}}, "r²SCAN against r²SCAN+rVV10": {"on_each_member's_sign": {"agree": 3, "disagree": 0}, "on_each_pair's_order": {"agree": 3, "disagree": 0}, "mean_difference": -0.223, "mean_absolute_difference_as_percent_of_the_mean_size": 4.1, "mean_absolute_difference_in_changes_between_members_as_percent_of_their_mean_size": 3.9}, "PBEsol against r²SCAN+rVV10": {"on_each_member's_sign": {"agree": 3, "disagree": 0}, "on_each_pair's_order": {"agree": 3, "disagree": 0}, "mean_difference": 0.33, "mean_absolute_difference_as_percent_of_the_mean_size": 6.1, "mean_absolute_difference_in_changes_between_members_as_percent_of_their_mean_size": 7.9}, "LDA against r²SCAN+rVV10": {"on_each_member's_sign": {"agree": 3, "disagree": 0}, "on_each_pair's_order": {"agree": 3, "disagree": 0}, "mean_difference": 0.24, "mean_absolute_difference_as_percent_of_the_mean_size": 4.4, "mean_absolute_difference_in_changes_between_members_as_percent_of_their_mean_size": 19.7}}}, {"quantity": "the wurtzite phase's thickness coupling kt², in %", "methods_and_checks": ["DFT, for one domain at 0 K, from structures that the learned potential PET-MAD proposed. Each functional has its own relaxations. This quantity wasn't checked against measurements in GaN."], "members": [{"member": "Mg", "r²SCAN+rVV10": 7.2, "r²SCAN": 6.6, "PBEsol": 7.0, "LDA": 7.4}, {"member": "Ca", "r²SCAN+rVV10": 7.0, "r²SCAN": 6.4, "PBEsol": 6.9, "LDA": 7.5}, {"member": "Zn", "r²SCAN+rVV10": 5.8, "r²SCAN": 5.3, "PBEsol": 5.7, "LDA": 6.1}], "agreement": {"margin": 0.15, "all methods": {"on_each_member's_sign": {"agree": 3, "disagree": 0}, "on_each_pair's_order": {"agree": 2, "disagree": 0, "too_close_to_tell": 1}}, "r²SCAN against r²SCAN+rVV10": {"on_each_member's_sign": {"agree": 3, "disagree": 0}, "on_each_pair's_order": {"agree": 3, "disagree": 0}, "mean_difference": -0.567, "mean_absolute_difference_as_percent_of_the_mean_size": 8.5, "mean_absolute_difference_in_changes_between_members_as_percent_of_their_mean_size": 7.1}, "PBEsol against r²SCAN+rVV10": {"on_each_member's_sign": {"agree": 3, "disagree": 0}, "on_each_pair's_order": {"agree": 2, "disagree": 0, "too_close_to_tell": 1}, "mean_difference": -0.133, "mean_absolute_difference_as_percent_of_the_mean_size": 2.0, "mean_absolute_difference_in_changes_between_members_as_percent_of_their_mean_size": 7.1}, "LDA against r²SCAN+rVV10": {"on_each_member's_sign": {"agree": 3, "disagree": 0}, "on_each_pair's_order": {"agree": 2, "disagree": 0, "too_close_to_tell": 1}, "mean_difference": 0.333, "mean_absolute_difference_as_percent_of_the_mean_size": 5.0, "mean_absolute_difference_in_changes_between_members_as_percent_of_their_mean_size": 21.4}}}, {"quantity": "the wurtzite phase's C33, in GPa", "methods_and_checks": ["DFT, for one domain at 0 K, from structures that the learned potential PET-MAD proposed. Each functional has its own relaxations. Against measurements, the stiffness of stress-free cells in r²SCAN+rVV10 had errors of −2 to +5% (5 values) in GaN."], "members": [{"member": "Mg", "r²SCAN+rVV10": 285.0, "r²SCAN": 283.0, "PBEsol": 268.0, "LDA": 286.0}, {"member": "Ca", "r²SCAN+rVV10": 263.0, "r²SCAN": 262.0, "PBEsol": 247.0, "LDA": 263.0}, {"member": "Zn", "r²SCAN+rVV10": 299.0, "r²SCAN": 296.0, "PBEsol": 282.0, "LDA": 302.0}], "agreement": {"margin": 1.5, "all methods": {"on_each_member's_sign": {"agree": 3, "disagree": 0}, "on_each_pair's_order": {"agree": 3, "disagree": 0}}, "r²SCAN against r²SCAN+rVV10": {"on_each_member's_sign": {"agree": 3, "disagree": 0}, "on_each_pair's_order": {"agree": 3, "disagree": 0}, "mean_difference": -2.0, "mean_absolute_difference_as_percent_of_the_mean_size": 0.7, "mean_absolute_difference_in_changes_between_members_as_percent_of_their_mean_size": 5.6}, "PBEsol against r²SCAN+rVV10": {"on_each_member's_sign": {"agree": 3, "disagree": 0}, "on_each_pair's_order": {"agree": 3, "disagree": 0}, "mean_difference": -16.7, "mean_absolute_difference_as_percent_of_the_mean_size": 5.9, "mean_absolute_difference_in_changes_between_members_as_percent_of_their_mean_size": 2.8}, "LDA against r²SCAN+rVV10": {"on_each_member's_sign": {"agree": 3, "disagree": 0}, "on_each_pair's_order": {"agree": 3, "disagree": 0}, "mean_difference": 1.33, "mean_absolute_difference_as_percent_of_the_mean_size": 0.5, "mean_absolute_difference_in_changes_between_members_as_percent_of_their_mean_size": 8.3}}}]}